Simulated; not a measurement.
{"series": "Ni(Me-amd)* → Ni* + Me-amd* (Me-amd is N,N'-dimethylacetamidinate, C4H9N2) on NiAl(110)", "what_changes": "the layer that covers the face", "about": "These values are gathered from the members' own records, and the series may have further members that aren't given here. A pair of members is compared in the methods that have both. The methods disagree on it if two put it in opposite orders, each by more than any stated margin, and it's otherwise too close to tell if one is within that margin. Signs are counted likewise. A percentage is null where the mean size is within the margin. Agreement between methods doesn't show that they're right.", "quantities": [{"quantity": "the top above the reactants, in eV", "methods_and_checks": ["Plane-wave PAW DFT. rev-vdW-DF2 made the structures and vibrations, from starts that learned potentials proposed, and r²SCAN+rVV10, optB88-vdW and RPBE are single points on those structures. optB88-vdW is close kin to rev-vdW-DF2, so their agreement shows little. RPBE has no dispersion, so it binds large fragments too weakly, to the slab and to each other. A star marks what is adsorbed. Energies are electronic, with no zero-point energy unless they say so. PET-MAD ran with D3 dispersion. A covered cell keeps its whole layer, and no barrier to getting through that is counted. Against 15 barriers of small molecules on Ru, Rh, Ir and NiAl, derived from measurements (three are those of functionals that match molecular beams, one of them RPBE), the mean absolute error was 0.41 eV (46% of the mean size) in rev-vdW-DF2, 0.50 (55%) in r²SCAN+rVV10, 0.35 (39%) in optB88-vdW and 0.16 (18%) in RPBE. On average rev-vdW-DF2 put the 7 from the gas 0.56 eV (77%) too low, the 5 splittings on the surface 0.29 eV (31%) too low and the 3 recombinations 0.28 eV (22%) too high. In rev-vdW-DF2, 29 differences between them of over 0.2 eV (0.87 on average) were 58% off, and 86% had the right sign. So rev-vdW-DF2 missed our pass mark (0.2 eV and 25%, with differences under 50% off and 85% right in sign). RPBE met it. Trends between faces are barely tested. No measured case had a halogen, a precursor or a large ligand, or was on Mo or a silicide. That check is of clean faces. Among spectators only two values were checked, water's binding among O on Ru and CO's barrier to burning among O on Rh (with 0.44 of a layer, against the measured 0.5), and the mean absolute error was 0.18 eV (20% of the mean size) in rev-vdW-DF2, 0.33 (37%) in r²SCAN+rVV10, 0.18 (21%) in optB88-vdW and 0.27 (30%) in RPBE. These are too few for a pass."], "members": [{"member": "none", "rev-vdW-DF2": 0.43, "r²SCAN+rVV10": 0.49, "optB88-vdW": 0.44, "RPBE": 0.78}, {"member": "CN*, 4 in the cell, or 4.3 a nm²", "note": "Its own record lists doubts. ", "rev-vdW-DF2": 0.13, "r²SCAN+rVV10": 0.21, "optB88-vdW": 0.2, "RPBE": 0.18}, {"member": "Al(CH3)*, 5 in the cell, or 5.3 a nm²", "note": "Its own record lists doubts.", "rev-vdW-DF2": 0.46, "r²SCAN+rVV10": 0.52, "optB88-vdW": 0.43, "RPBE": 0.38}, {"member": "Al*, 12 in the cell, or 12.8 a nm²", "note": "Its own record lists doubts.", "rev-vdW-DF2": 0.27, "r²SCAN+rVV10": 0.31, "optB88-vdW": 0.26, "RPBE": 0.15}], "agreement": {"margin": 0.05, "all methods but RPBE": {"on_each_member's_sign": {"agree": 4, "disagree": 0}, "on_each_pair's_order": {"agree": 5, "disagree": 0, "too_close_to_tell": 1}}, "all methods": {"on_each_member's_sign": {"agree": 4, "disagree": 0}, "on_each_pair's_order": {"agree": 4, "disagree": 0, "too_close_to_tell": 2}}, "r²SCAN+rVV10 against rev-vdW-DF2": {"on_each_member's_sign": {"agree": 4, "disagree": 0}, "on_each_pair's_order": {"agree": 5, "disagree": 0, "too_close_to_tell": 1}, "mean_difference": 0.06, "mean_absolute_difference_as_percent_of_the_mean_size": 18.6, "mean_absolute_difference_in_changes_between_members_as_percent_of_their_mean_size": 10.4}, "optB88-vdW against rev-vdW-DF2": {"on_each_member's_sign": {"agree": 4, "disagree": 0}, "on_each_pair's_order": {"agree": 5, "disagree": 0, "too_close_to_tell": 1}, "mean_difference": 0.01, "mean_absolute_difference_as_percent_of_the_mean_size": 9.3, "mean_absolute_difference_in_changes_between_members_as_percent_of_their_mean_size": 27.8}, "RPBE against rev-vdW-DF2": {"on_each_member's_sign": {"agree": 4, "disagree": 0}, "on_each_pair's_order": {"agree": 4, "disagree": 0, "too_close_to_tell": 2}, "mean_difference": 0.05, "mean_absolute_difference_as_percent_of_the_mean_size": 46.5, "mean_absolute_difference_in_changes_between_members_as_percent_of_their_mean_size": 133.9}}}]}